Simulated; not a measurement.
{"formula": "Cs7Np3O6Cl12", "space_group": "I-43d", "property": "a calculation that gave no result", "of": {"calculation": "the phonons' Boltzmann equation", "settings": {"functional": "r2SCAN", "temperature": 300, "grain": 100}}, "method": {"name": "the phonons' Boltzmann equation, for the crystal as relaxed in r²SCAN+rVV10", "program": "dft"}, "notes": ["The remaining notes are on the crystal's structure and ground state.", "A partly filled 5f shell has several states in r²SCAN, and a calculation can end in one that is up to 0.1 eV per atom above the lowest, with another gap and another ranking of the magnetic orders.", "The ground state's moments on neptunium are the spins alone, without the orbital moments that spin–orbit coupling brings. The real moments on neptunium, and their order, may be quite different, or they may vanish.", "r²SCAN+rVV10 can give a metal moments that are too large, or that the real one lacks, and can choose the wrong order."], "caution": "The crystal's structure or ground state is in some doubt; see the notes after the results.", "structure": {"cell": {"a": 14.884}, "sites": [["Cs", "12a", 0.375, 0, 0.25], ["Cs", "16c", 0.1001, 0.1001, 0.1001], ["Np", "12b", 0.875, 0, 0.25], ["O", "24d", 0.7556, 0, 0.25], ["Cl", "48e", 0.0602, 0.4202, 0.8709]], "relaxed_in": "r²SCAN+rVV10", "starting_structure": "a calculated one from the Materials Project"}, "ground_state": {"method": "r²SCAN+rVV10", "program": "dft", "energy_above_hull_meV_per_atom": 0, "magnetic_order": "ferromagnetic", "kind_of_order_is_decided_in_this_method": false}, "notes_on_the_results": {"notes": ["The conductivity isn't settled, since the calculation of too many of the first displaced supercells failed.", "The remaining notes are on the crystal's structure and ground state.", "The magnetic order is undecided, since the lowest states are too close to rank with confidence.", "A distortion to a lower symmetry shifts atoms by up to 0.05 Å, which is averaged out in the structure that is given.", "The ground state's Fermi level lies less than 0.1 eV above a gap of about 0.6 eV, with 2 electrons between them for every 56 atoms, and about 0.1 eV below a gap of about 0.3 eV, with 6 holes between them for every 56 atoms. r²SCAN puts the filled 5f levels of neptunium too high and the empty ones too low, which can close a gap, and then makes its magnetic order unreliable. Such salts are usually insulators, so the real crystal may well have a gap."]}, "run_times": {"this_calculation": ["Drawing of randomly displaced supercells: 4 s on 4 vCPUs (AMD EPYC).", "r²SCAN+rVV10 single point, with its SCF unconverged, 8 runs (spin-polarised): from 67 min to 3.3 h (both of those: 280 atoms, 2 k-points) on 32 vCPUs (Intel Xeon), summing to 18 h.", "r²SCAN+rVV10 single point, out of memory, 4 runs (spin-polarised): from 2 s (280 atoms, 2 k-points) to 3 s (168 atoms, 2×2×2 k-mesh) on 32 vCPUs (Intel Xeon), summing to 10 s.", "Together these used 568 vCPU-hours."]}}